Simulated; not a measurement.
{"formula": "Cd3TeS2", "space_group": "Fdd2", "property": "piezoelectric response", "method": {"name": "r²SCAN+rVV10, from the Berry phases and stresses of strained cells, the Born charges and the vibrations at Γ, at 0 K, with the response to a field in r²SCAN", "program": "dft", "known_error": "In our tests of r²SCAN on three crystals like wurtzite, d₃₃ was 2 to 20% from the measured one, and a soft crystal's coefficients, or those whose electrons' and atoms' parts largely cancel, can be much further off."}, "notes": ["The coefficients are the independent ones of one domain, in Voigt's notation, with x along a and y in the plane of a and b. e is for a held strain, and d for a free crystal. Both change sign in the inverted crystal.", "The values leave out spin–orbit coupling.", "The remaining notes are on the crystal's structure and ground state.", "Without spin–orbit coupling, a narrow gap in r²SCAN+rVV10 of a compound of Sb, Te, Hg or Tl can be too wide as well as too narrow."], "values": {"largest_longitudinal_e_C_per_m2": 0.29, "largest_longitudinal_d_pC_per_N": 6.2, "largest_shear_d_pC_per_N": 10.8, "size_of_hydrostatic_d_pC_per_N": 0.3, "largest_longitudinal_g_mV_m_per_N": 68.8, "largest_thickness_coupling_k2_percent": 1.1, "largest_shear_thickness_coupling_k2_percent": 3.0, "largest_clamped_film_e31f_C_per_m2": 0.27, "largest_harvesting_figure_GPa": 0.86, "e_C_per_m2": {"e15": -0.24, "e24": 0.25, "e31": -0.21, "e32": 0.24, "e33": 0.02}, "d_pC_per_N": {"d15": -10.6, "d24": 10.8, "d31": -5.1, "d32": 5.2, "d33": 0.2}, "elastic_constants_GPa": {"C11": 79.0, "C12": 35.2, "C13": 49.4, "C22": 80.1, "C23": 49.3, "C33": 65.9, "C44": 22.9, "C55": 23.0, "C66": 8.4}}, "structure": {"cell": {"a": 8.579, "b": 25.74, "c": 12.114}, "sites": [["Cd", "16b", 0.0005, 0.2406, 0], ["Cd", "16b", 0.0184, 0.4186, 0.5164], ["Cd", "16b", 0.0182, 0.0783, 0.511], ["Te", "16b", 0.0017, 0.3295, 0.1331], ["S", "8a", 0, 0, 0.1355], ["S", "8a", 0, 0, 0.6361], ["S", "16b", 0.0006, 0.164, 0.1334]], "relaxed_in": "r²SCAN+rVV10", "starting_structure": "a calculated one from the Alexandria database"}, "ground_state": {"method": "r²SCAN+rVV10", "program": "dft", "energy_above_hull_meV_per_atom": 23, "magnetic_order": "none"}, "notes_on_the_results": {"notes": ["The longitudinal e is largest in size along (x, y, z) = (0.00, 0.81, 0.58), at +0.29 C/m². Of that, −0.70 comes from the electrons with the atoms held, and +0.99 from the atoms' shifts.", "A plate's most nearly longitudinal thickness vibration has a coupling k² of up to 1.1%, with the plate's normal along (x, y, z) = (0.00, 0.81, 0.58). Along it, the static permittivity with the cell held is 9.8, and the stiffness against stretching is 85 GPa. A shear thickness vibration's k² is up to 3.0%, with the normal along b. Its motion is along (x, y, z) = (0.00, 0.00, 1.00), with an e of 0.25 C/m² in size and a stiffness at zero field of 22.9 GPa. The static permittivity along that normal is 9.8.", "In a film that its substrate holds in the plane, the transverse coefficient e₃₁,f, which is the charge on its faces for a stretch in the plane, is up to 0.27 C/m² in size, with the film's normal along (x, y, z) = (0.81, 0.00, 0.59). With that normal, e₃₁,f is +0.27 C/m² for any stretch in the plane. Of the +0.27, −0.68 comes from the electrons with the atoms held, and +0.95 from the atoms' shifts. The harvesting figure e₃₁,f²/ε is up to 0.86 GPa, with the normal along (x, y, z) = (0.81, 0.00, 0.59), where the film's relative permittivity is 9.9.", "In size, the largest longitudinal d is 6.2 pC/N, along (x, y, z) = (0.00, 0.81, 0.58). The largest voltage coefficient g of a plate with electrodes on its faces, which is d over the free crystal's permittivity, both along its normal, is 68.8 mV m/N, along (x, y, z) = (0.00, 0.81, 0.58). The largest shear coefficient of any cut is 10.8 pC/N in size, with the field along b, and the shear in a plane that contains the field. The hydrostatic coefficient, which is the polarisation that an equal pressure on all sides gives, is 0.3 pC/N in size. For a field along the polar axis, in whichever sense gives the larger result, the least of the three principal strain coefficients is −5.1 pC/N."]}, "run_times": {"this_property": ["r²SCAN+rVV10 finite-difference Γ-point phonons with their ground state (24 atoms, 48 k-points): 10 min on 16 vCPUs (AMD EPYC).", "r²SCAN DFPT permittivity and Born charges with their ground state (24 atoms, 48 k-points, further k-points of its own for the field's response): 3.5 min on 16 vCPUs (AMD EPYC).", "r²SCAN+rVV10 single point with Berry-phase polarisation, 7 runs (24 atoms, 5×5×5 k-mesh): 37 to 90 s each on 16 vCPUs, summing to 7.0 min.", "Together these used 5.5 vCPU-hours."]}}